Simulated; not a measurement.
{"formula": "Sr2TeI2", "space_group": "P-3m1", "property": "relaxed structure and formation energy", "method": {"name": "r²SCAN+rVV10", "program": "our DFT code", "known_error": "On layered crystals in our tests, it missed measured formation enthalpies by 0.08 eV per atom and volumes by 1.9% on average. Its competing phases and elements may have used any of our builds. Put on one zero, their energies agreed within 0.13 meV per atom in nine of ten, but about one magnetic run in fifty ended in another state."}, "notes": ["The values with spin–orbit coupling rest on a further run, with no atom moved. All the others leave it out. In our tests on six compounds, our DFT code and VASP differed by 0.01 eV per atom on average in the coupling's effect on the formation energy.", "The hull is built from a list of measured and predicted phases of these elements, in the same method. Most of those were relaxed by a learned potential and then loosely by DFT, which in a few left the potential's cell as it was.", "The formation energy is relative to fcc Sr (ferromagnetic in r²SCAN+rVV10, unlike the real metal; the moments lower that metal by about 8 meV per Sr atom), trigonal Te and solid I₂.", "The gap in r²SCAN+rVV10 is typically 20 to 30% too narrow, by our tests.", "With spin–orbit coupling a gap in r²SCAN+rVV10 is usually too narrow, so it needn't be nearer the real one than the gap without."], "structure": {"cell": {"a": 4.734, "c": 10.806}, "sites": [["Sr", "2d", "1/3", "2/3", 0.1782], ["Te", "1a", 0, 0, 0], ["I", "2d", "1/3", "2/3", 0.655]], "relaxed_in": "r²SCAN+rVV10", "before_relaxation": {"source": "a calculated one from the Alexandria database", "space_group": "C2/m", "cell": {"a": 8.291, "b": 4.786, "c": 11.562, "beta": 90.59}, "sites": [["Sr", "4i", 0.3307, 0, 0.8322], ["Te", "2a", 0, 0, 0], ["I", "4i", 0.3381, 0, 0.3242]]}}, "values": {"formation_energy_eV_per_atom": -1.973, "energy_above_hull_meV_per_atom": 9, "cohesive_energy_eV_per_atom": 3.83, "band_gap_eV": 3.08, "gap_is_direct": false, "least_direct_gap_eV": 3.6, "density_g_per_cm3": 4.41, "volume_Å3_per_atom": 41.95, "magnetic_order": "none", "formation_energy_with_spin_orbit_eV_per_atom": -1.959, "band_gap_with_spin_orbit_eV": 2.81, "least_direct_gap_with_spin_orbit_eV": 3.42, "dimensions_of_bonding": 2, "is_polar": false, "nearest_neighbours_Å": {"Sr–I": 3.27, "Sr–Te": 3.34}, "neighbours": {"Sr": "3 I at 3.27 Å and 3 Te at 3.34 Å [SrI₃Te₃ octahedron]", "Te": "6 Sr at 3.34 Å", "I": "3 Sr at 3.27 Å"}, "lowest_mixture_of_other_formulas": [{"formula": "SrI2", "space_group": "Pnma", "share_of_atoms": 0.6, "formation_energy_eV_per_atom": -1.944, "structure_is_from": "the Materials Project"}, {"formula": "SrTe", "space_group": "Fm-3m", "share_of_atoms": 0.4, "formation_energy_eV_per_atom": -2.04, "structure_is_from": "the Materials Project"}], "energy_above_that_mixture_meV_per_atom": 9}, "notes_on_the_results": {"notes": ["DFT reaches this structure both by itself and after a learned potential has taken the relaxation's first steps. No distortion of lower symmetry was looked for, except any that an order of spins or orbitals brings, so the crystal may be unstable against one.", "The crystal's relaxation began in space group C2/m with 5 atoms in the primitive cell, and ended within 0.03 Å of the higher symmetry of space group P-3m1.", "Through its 3 Te and 3 I, Sr shares edges with 9 Sr, and corners with 3 Sr (Sr–Te–Sr 180°).", "The strongest bonds, judged by their lengths, form layers, and the shortest contact between those is I–I at 4.32 Å.", "No other structure of this formula was found to lie lower.", "No moments survive from a start with parallel spins.", "The band gap is indirect, from Γ to M. The least direct gap lies at M."]}, "run_times": {"relaxation_and_ground_state": ["The learned potential PET-MAD, first guess at the structure, which DFT may not use (5 atoms): 10 s on 4 vCPUs (Intel Xeon).", "Our DFT code, r²SCAN+rVV10 single point, 3 runs (5 atoms): from 4 s (30 k-points) to 12 s (50 k-points, spin-polarised) on 4 vCPUs, summing to 26 s.", "Our DFT code, r²SCAN+rVV10 relaxation, 3 runs (5 atoms): from 11 s (30 k-points, 5 steps) to 25 s (50 k-points, 6 steps) on 4 vCPUs (Intel Xeon), summing to 54 s.", "Our DFT code, r²SCAN+rVV10 relaxation (5 atoms, 192 k-points, 5 steps): 8 s on 16 vCPUs (AMD EPYC).", "Our DFT code, r²SCAN+rVV10 single point with band energies, 2 runs (5 atoms, 50 k-points): 7 s (bands at 45 k-points) and 9 s (bands at 104 k-points) on 4 vCPUs (AMD EPYC).", "Our DFT code, r²SCAN+rVV10+SOC single point with band energies (5 atoms, 30 k-points, bands at 10 k-points): 15 s on 4 vCPUs (Intel Xeon).", "Our DFT code, r²SCAN+rVV10+SOC single point with band energies (5 atoms, 30 k-points, with a search for the band edges over many further k-points): 11 s on 16 vCPUs (AMD EPYC).", "Together these used 13 vCPU-minutes."]}}